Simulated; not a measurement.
{"material": "amorphous SiO₂/largely crystalline HfO₂ with an oxide layer of 50% Ta and 50% W, at 3.6×10¹⁴ cations/cm²", "family": "thinner and thicker dipole layers between amorphous silica and largely crystalline hafnia", "design": {"dopant": "W", "codopant": "Ta", "share": 50, "cations": 4}, "added_cations_1e14_per_cm2": {"Ta": 1.81, "W": 1.81}, "method": "Learned potentials made this structure. NEP89 quenched the two films, and PET-MAD relaxed them, and then, with every mass set to 25 u, melted the middle of the stack at 5000 K, held it at 3200 K for 4.5 ps, cooled it to 1400 K in 9 ps and then to 100 K, and relaxed it. r²SCAN at 500 eV (PAW, Γ point, dipole correction) then relaxed it for up to 12 steps, towards 0.12 eV/Å. Atoms tagged 0 stayed where the potentials put them, and those tagged 2 moved as one body. The undoped stacks' and crystalline oxides' values were calculated beforehand in the DFT code, with the same PAW files. A threshold shift is the vacuum step of a blank, which is the same stack with a layer of HfO₂, less this stack's. The blank's layer has as many cations as this one. What HSE06 adds to the blank is taken from a blank with eight. No cell was tested for whether bonds still join the silica to the hafnia.", "check_against_measurements": "At this dose the method failed its check. With La, Al and Y, mean shifts from the blank were 0.165 V off, where predicting no shift gives 0.166, though the three came out in the measured order. From the stack with no layer, which wasn't the check's zero, they were 0.05 V off. The measured values were interpolated or scaled from other doses, and the other elements and quantities are unchecked at this one. Measured with Ta alone, in other stacks: about +0.1 V from a cap of unknown dose (Sato et al., VLSI Symposium 2008). No measured shift was compared for W.", "limits": "There is no silicon channel, gate metal or fixed charge, and the layer was put at the interface by hand. The potentials have no explicit long-range electrostatics. PET-MAD's energies favour large dipoles more than r²SCAN's do, so it probably exaggerates differences between layers. The slab's free faces can set its gap. The melt's height is fixed by an assumed volume for each oxide, which the added thickness mostly repeats.", "note": "This is one small glass. Its step scatters from glass to glass by 0.6 to 1.2 V, depending on the layer, so only the mean of many is a prediction. A state's shares are as the DFT code divides it among the atoms, and another division would give other shares.", "zero_of_the_shifts": "The blank only adds HfO₂ to HfO₂, which should shift nothing, yet its vacuum step lies 0.21 ± 0.05 V from that of the stack with no layer, for an unknown cause. So the zero of these shifts is unsure by about that much, and those from the blank were mostly more negative than the measured ones. This layer's mean shift is negative from the blank and positive from the stack with no layer, so the calculation doesn't show which way it moves a threshold.", "threshold_shift_of_all_cells_V": {"mean": -0.165, "standard_error": 0.078, "cells": 126, "mean_from_the_stack_with_no_layer": 0.047}, "r2SCAN": {"vacuum_step_hafnia_less_silica_eV": 1.115, "slab_gap_eV": 1.979, "highest_filled_state_shares": {"O": 0.94, "Si": 0.0, "Hf": 0.06, "Ta": 0.0, "W": 0.0}, "lowest_empty_state_shares": {"O": 0.43, "Si": 0.03, "Hf": 0.0, "Ta": 0.0, "W": 0.54}, "threshold_shift_V": -3.106, "largest_force_left_eV_per_angstrom": 0.915, "dopants": {"Ta": {"effective_coordination_number": 4.43, "oxygen_bond_angstrom": 1.901, "share_of_its_oxygens_on_Si": 0.25, "share_of_its_oxygens_on_Hf": 0.62}, "W": {"effective_coordination_number": 4.26, "oxygen_bond_angstrom": 1.806, "share_of_its_oxygens_on_Si": 0.56, "share_of_its_oxygens_on_Hf": 0.33}}, "Si_O_Si_bridges": 41, "oxygens_on_one_Si": 14, "O_O_bonds": 0}, "structure_from_the_learned_potentials": {"cell_angstrom": [10.5, 10.5, 29.0], "elements": "O O O Si O O O Si Si Si O O O O Si O O O O O O O O O O Si Si O O O Si Si O Si O O Si O O O Si Si Si O Si O O Si O O O O O O O O Si O Si O O Si Si O Si O Si Si O Si O O O Hf O O Hf O O Hf O O O Hf O O Hf Hf Hf O O Hf Hf O O O Hf Hf O O O O O O O Hf O Hf Hf Hf O O O O O O O Hf O O Hf O O Hf O Hf O O O Hf Hf O Hf O O O O O O O O Hf Hf O Ta O O O O W O O O Ta O W O O O", "tags": "100111011010110110000010100110101110001000001010011100100010110000110111221221111112122221112211212222122111121212221111221121111111212112222121111111111111111", "positions_angstrom": [[7.68, 7.664, 14.201], [8.244, 7.063, 5.433], [1.873, 1.411, 7.252], [3.368, 5.377, 11.367], [8.828, 8.939, 12.224], [2.451, 6.311, 10.418], [1.326, 9.439, 7.521], [6.252, 6.489, 10.586], [9.825, 2.632, 9.941], [7.905, 9.722, 8.728], [2.564, 7.14, 14.813], [9.821, 8.393, 6.711], [7.322, 6.792, 11.755], [1.784, 1.575, 13.865], [4.308, 3.884, 6.641], [2.558, 1.392, 11.624], [5.761, 3.022, 10.284], [9.495, 9.501, 9.058], [7.973, 9.884, 5.517], [5.726, 4.216, 5.918], [7.394, 2.097, 5.785], [3.8, 10.243, 7.746], [9.906, 1.447, 13.271], [7.485, 3.846, 7.834], [7.146, 5.774, 9.444], [7.238, 3.66, 6.222], [0.405, 1.994, 7.001], [0.408, 2.357, 11.091], [4.975, 5.662, 11.153], [1.698, 5.361, 7.988], [5.835, 9.314, 10.844], [2.68, 9.256, 8.369], [3.274, 3.895, 10.674], [3.254, 0.536, 10.56], [8.445, 1.886, 10.52], [7.784, 0.582, 7.847], [1.443, 4.853, 6.457], [3.001, 4.612, 5.947], [3.438, 4.536, 15.26], [8.394, 4.509, 5.443], [8.338, 4.94, 8.692], [3.43, 1.327, 7.642], [1.965, 6.646, 8.927], [0.536, 7.417, 8.984], [7.515, 8.096, 12.678], [4.382, 4.26, 8.245], [9.344, 4.199, 9.735], [0.031, 8.687, 8.114], [7.431, 8.528, 7.69], [2.383, 9.913, 9.826], [4.695, 10.446, 10.827], [7.075, 9.965, 10.057], [0.649, 3.451, 6.365], [0.347, 5.81, 5.654], [7.314, 2.364, 15.234], [4.195, 2.248, 6.554], [9.213, 5.822, 5.969], [9.158, 5.789, 7.596], [2.481, 5.567, 14.458], [9.852, 1.128, 6.121], [10.414, 9.065, 14.675], [0.974, 1.354, 12.409], [8.248, 0.815, 6.294], [3.086, 7.684, 8.308], [8.273, 8.459, 6.274], [10.147, 2.132, 8.397], [0.317, 4.951, 16.312], [4.35, 3.408, 9.614], [3.798, 1.894, 9.114], [2.604, 1.072, 15.161], [2.834, 5.386, 12.852], [5.555, 7.901, 10.099], [9.24, 1.149, 21.291], [5.317, 9.986, 21.992], [7.303, 7.43, 17.375], [4.043, 2.843, 23.19], [5.516, 6.306, 21.679], [2.554, 9.98, 15.483], [9.647, 7.984, 20.714], [5.78, 4.555, 18.956], [8.317, 1.982, 17.832], [9.56, 8.505, 17.925], [1.369, 2.633, 19.572], [2.936, 7.869, 22.936], [4.656, 8.344, 17.734], [1.148, 4.519, 21.497], [5.41, 2.773, 21.649], [7.87, 1.106, 22.828], [0.479, 6.515, 21.479], [6.36, 1.415, 12.738], [5.086, 6.703, 15.52], [6.3, 8.204, 18.969], [2.696, 4.522, 22.799], [3.497, 9.824, 23.385], [9.089, 3.957, 21.121], [7.369, 7.168, 20.457], [0.078, 2.717, 21.756], [1.752, 0.99, 18.431], [6.116, 8.255, 22.481], [6.965, 6.094, 23.177], [3.902, 4.426, 21.154], [6.431, 4.492, 21.272], [5.187, 6.459, 19.525], [8.83, 9.627, 22.79], [1.242, 8.464, 22.027], [5.618, 0.84, 18.82], [7.692, 4.985, 18.31], [0.533, 8.521, 16.562], [6.082, 0.672, 15.019], [8.091, 7.728, 22.351], [4.193, 1.629, 15.16], [9.239, 2.776, 23.309], [6.214, 0.52, 16.972], [1.565, 2.852, 23.362], [1.667, 6.278, 23.24], [1.22, 0.86, 21.821], [2.166, 6.577, 20.004], [9.054, 6.584, 18.67], [0.345, 0.008, 16.999], [5.785, 3.593, 17.095], [10.328, 9.956, 21.228], [3.97, 7.896, 21.278], [10.153, 6.406, 16.792], [3.801, 8.361, 15.856], [6.254, 0.163, 23.567], [3.207, 8.163, 19.265], [8.05, 10.422, 14.353], [5.078, 9.602, 19.851], [10.398, 0.292, 19.398], [1.922, 4.606, 19.35], [3.73, 3.271, 16.706], [2.085, 1.956, 16.469], [8.002, 4.42, 22.675], [2.213, 7.962, 17.391], [6.533, 1.045, 21.263], [5.756, 2.686, 19.59], [5.245, 9.387, 14.962], [6.764, 2.859, 23.158], [9.395, 6.152, 22.687], [3.92, 1.047, 21.314], [4.121, 6.134, 23.198], [9.041, 0.127, 18.053], [2.796, 1.242, 22.96], [10.468, 5.613, 19.505], [6.872, 6.772, 15.649], [0.622, 10.245, 12.223], [7.459, 5.092, 15.509], [0.946, 5.117, 14.816], [2.248, 9.826, 19.415], [7.035, 2.51, 11.553], [7.492, 3.921, 12.361], [9.645, 3.853, 16.328], [3.757, 4.371, 18.413], [7.81, 3.397, 16.636], [6.214, 9.03, 12.376], [9.604, 10.115, 13.475], [7.453, 9.877, 19.04], [3.796, 1.378, 18.214], [1.486, 4.549, 17.366]]}, "structure_after_r2SCAN": {"cell_angstrom": [10.5, 10.5, 29.0], "elements": "O O O Si O O O Si Si Si O O O O Si O O O O O O O O O O Si Si O O O Si Si O Si O O Si O O O Si Si Si O Si O O Si O O O O O O O O Si O Si O O Si Si O Si O Si Si O Si O O O Hf O O Hf O O Hf O O O Hf O O Hf Hf Hf O O Hf Hf O O O Hf Hf O O O O O O O Hf O Hf Hf Hf O O O O O O O Hf O O Hf O O Hf O Hf O O O Hf Hf O Hf O O O O O O O O Hf Hf O Ta O O O O W O O O Ta O W O O O", "tags": "100111011010110110000010100110101110001000001010011100100010110000110111221221111112122221112211212222122111121212221111221121111111212112222121111111111111111", "positions_angstrom": [[7.792, 7.94, 14.276], [8.244, 7.063, 5.433], [1.873, 1.411, 7.252], [3.458, 5.434, 11.358], [8.936, 9.069, 12.198], [2.52, 6.312, 10.374], [1.326, 9.439, 7.521], [6.359, 6.527, 10.667], [9.904, 2.677, 9.938], [7.905, 9.722, 8.728], [3.149, 7.54, 14.52], [9.821, 8.393, 6.711], [7.442, 6.881, 11.812], [1.952, 1.905, 13.798], [4.308, 3.884, 6.641], [2.697, 1.487, 11.594], [5.818, 3.014, 10.189], [9.495, 9.501, 9.058], [7.973, 9.884, 5.517], [5.726, 4.216, 5.918], [7.394, 2.097, 5.785], [3.8, 10.243, 7.746], [10.054, 1.646, 13.191], [7.485, 3.846, 7.834], [7.208, 5.793, 9.492], [7.238, 3.66, 6.222], [0.405, 1.994, 7.001], [0.566, 2.495, 11.012], [5.072, 5.687, 11.183], [1.698, 5.361, 7.988], [5.9, 9.331, 10.883], [2.68, 9.256, 8.369], [3.356, 3.935, 10.701], [3.291, 0.52, 10.575], [8.566, 1.905, 10.563], [7.784, 0.582, 7.847], [1.443, 4.853, 6.457], [3.001, 4.612, 5.947], [3.616, 4.964, 15.19], [8.394, 4.509, 5.443], [8.338, 4.94, 8.692], [3.43, 1.327, 7.642], [1.965, 6.646, 8.927], [0.536, 7.417, 8.984], [7.644, 8.212, 12.727], [4.382, 4.26, 8.245], [9.376, 4.216, 9.704], [0.031, 8.687, 8.114], [7.431, 8.528, 7.69], [2.396, 9.935, 9.818], [4.726, 10.42, 10.811], [7.092, 10.014, 10.048], [0.649, 3.451, 6.365], [0.347, 5.81, 5.654], [7.725, 2.664, 15.113], [4.195, 2.248, 6.554], [9.213, 5.822, 5.969], [9.158, 5.789, 7.596], [2.701, 5.998, 14.381], [9.852, 1.128, 6.121], [10.601, 9.387, 14.642], [1.121, 1.544, 12.389], [8.248, 0.815, 6.294], [3.086, 7.684, 8.308], [8.273, 8.459, 6.274], [10.147, 2.132, 8.397], [0.433, 5.706, 16.274], [4.367, 3.402, 9.613], [3.798, 1.894, 9.114], [2.846, 1.539, 15.101], [2.873, 5.552, 12.798], [5.643, 7.914, 10.142], [9.522, 2.063, 21.127], [5.598, 10.899, 21.828], [7.768, 8.495, 17.254], [4.324, 3.757, 23.026], [5.797, 7.22, 21.516], [2.758, 10.448, 15.523], [9.91, 8.889, 20.581], [5.969, 5.472, 18.746], [8.293, 2.656, 17.896], [10.055, 9.333, 17.969], [1.764, 3.487, 19.458], [3.218, 8.782, 22.772], [4.901, 9.128, 17.607], [1.43, 5.433, 21.333], [5.691, 3.686, 21.485], [8.151, 2.02, 22.664], [0.76, 7.429, 21.315], [6.47, 1.572, 12.719], [5.537, 7.154, 15.932], [6.585, 9.135, 18.762], [2.977, 5.436, 22.635], [3.778, 10.737, 23.221], [9.358, 4.858, 20.946], [7.661, 8.03, 20.247], [0.359, 3.631, 21.592], [2.11, 1.835, 18.331], [6.397, 9.168, 22.317], [7.246, 7.007, 23.013], [4.184, 5.34, 20.99], [6.712, 5.405, 21.108], [5.447, 7.371, 19.361], [9.112, 10.541, 22.626], [1.523, 9.377, 21.863], [6.171, 1.758, 18.75], [7.771, 6.038, 17.898], [0.923, 9.361, 16.519], [6.315, 1.054, 15.014], [8.372, 8.641, 22.187], [4.452, 2.034, 15.038], [9.52, 3.69, 23.145], [6.524, 0.926, 16.951], [1.846, 3.766, 23.198], [1.948, 7.191, 23.076], [1.502, 1.774, 21.657], [2.471, 7.408, 19.916], [9.299, 7.563, 18.66], [0.536, 0.814, 16.77], [6.121, 4.158, 16.94], [10.609, 10.87, 21.064], [4.251, 8.81, 21.114], [10.188, 7.136, 16.656], [4.115, 8.755, 15.779], [6.535, 1.077, 23.403], [3.517, 8.917, 19.11], [8.207, 10.684, 14.28], [5.429, 10.55, 19.672], [10.741, 1.252, 19.225], [2.201, 5.469, 19.207], [4.144, 3.781, 16.656], [2.398, 2.544, 16.354], [8.284, 5.333, 22.511], [2.512, 8.425, 17.242], [6.815, 1.958, 21.099], [6.016, 3.645, 19.448], [5.462, 9.828, 14.867], [7.045, 3.772, 22.994], [9.676, 7.066, 22.523], [4.201, 1.96, 21.15], [4.402, 7.048, 23.034], [9.347, 0.897, 17.954], [3.077, 2.156, 22.796], [10.74, 6.542, 19.376], [7.329, 7.12, 15.929], [0.764, 10.432, 12.177], [7.695, 5.44, 15.192], [1.126, 5.852, 14.8], [2.499, 10.562, 19.119], [7.11, 2.602, 11.474], [7.554, 4.056, 12.198], [9.877, 4.468, 16.319], [4.03, 5.178, 18.156], [8.043, 3.896, 16.388], [6.315, 9.101, 12.397], [9.724, 10.308, 13.394], [7.887, 10.694, 19.119], [4.197, 2.203, 18.112], [1.602, 5.371, 17.325]]}, "run_times": ["melt and quench of 2 cells with the learned potential PET-MAD, 64 runs (159 atoms): 2,509 to 5,052 s each on 4 vCPUs (AMD EPYC, Intel Xeon).", "r²SCAN relaxation, 128 runs (159 atoms): 104 to 680 s each on 16 vCPUs (AMD EPYC, Intel Xeon).", "HSE06 single point, 4 runs (159 atoms): 399 to 726 s each on 16 vCPUs (AMD EPYC)."]}